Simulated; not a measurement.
{"material": "amorphous SiO₂/largely crystalline HfO₂ with an oxide layer of 50% Ce and 50% Sn", "family": "dipole layers between amorphous silica and largely crystalline hafnia", "design": {"dopant": "Sn", "codopant": "Ce", "share": 50}, "added_cations_1e14_per_cm2": {"Ce": 3.63, "Sn": 3.63}, "method": "Learned potentials made this structure. NEP89 quenched the two films, and PET-MAD relaxed them, and then, with every mass set to 25 u, melted the middle of the stack at 5000 K, held it at 3200 K for 4.5 ps, cooled it to 1400 K in 9 ps and then to 100 K, and relaxed it. r²SCAN at 500 eV (PAW, Γ point, dipole correction) then relaxed it for up to 12 steps, towards 0.12 eV/Å. Atoms tagged 0 stayed where the potentials put them, and those tagged 2 moved as one body. The undoped stacks' and crystalline oxides' values were calculated beforehand in the DFT code, with the same PAW files. A threshold shift is the vacuum step of a blank, which is the same stack with a layer of HfO₂, less this stack's.", "check_against_measurements": "This method missed its check: for six elements, differences between mean shifts were 0.32 V off, where 0.25 was allowed and predicting no change gives 0.44. That supports a large change's direction, and not its size. The other quantities are unchecked. No measured shift was compared for Ce. No measured shift was compared for Sn.", "limits": "There is no silicon channel, gate metal or fixed charge, and the layer was put at the interface by hand. The potentials have no explicit long-range electrostatics. PET-MAD's energies favour large dipoles more than r²SCAN's do, so it probably exaggerates differences between layers. The slab's free faces can set its gap. The melt's height is fixed by an assumed volume for each oxide, which the added thickness mostly repeats.", "note": "This is one small glass. Its step scatters from glass to glass by 0.6 to 1.2 V, depending on the layer, so only the mean of many is a prediction. A state's shares are as the DFT code divides it among the atoms, and another division would give other shares.", "zero_of_the_shifts": "The blank only adds HfO₂ to HfO₂, which should shift nothing, yet its vacuum step lies 0.26 ± 0.05 V from that of the stack with no layer, for an unknown cause. So the zero of these shifts is unsure by about that much, and those from the blank were mostly more negative than the measured ones.", "threshold_shift_of_all_cells_V": {"mean": -0.331, "standard_error": 0.055, "cells": 119, "mean_from_the_stack_with_no_layer": -0.073}, "r2SCAN": {"vacuum_step_hafnia_less_silica_eV": -2.103, "slab_gap_eV": 1.674, "highest_filled_state_shares": {"O": 0.93, "Si": 0.02, "Hf": 0.01, "Sn": 0.0, "Ce": 0.04}, "lowest_empty_state_shares": {"O": 0.04, "Si": 0.0, "Hf": 0.0, "Sn": 0.0, "Ce": 0.96}, "threshold_shift_V": 0.814, "largest_force_left_eV_per_angstrom": 0.086, "dopants": {"Ce": {"effective_coordination_number": 4.76, "oxygen_bond_angstrom": 2.228, "share_of_its_oxygens_on_Si": 0.42, "share_of_its_oxygens_on_Hf": 0.58}, "Sn": {"effective_coordination_number": 5.45, "oxygen_bond_angstrom": 2.056, "share_of_its_oxygens_on_Si": 0.24, "share_of_its_oxygens_on_Hf": 0.67}}, "Si_O_Si_bridges": 41, "oxygens_on_one_Si": 14, "O_O_bonds": 0}, "structure_from_the_learned_potentials": {"cell_angstrom": [10.5, 10.5, 29.0], "elements": "O O O Si O Si Si Si Si O O O Si O O Si O O Si O Si O O Si O Si O Si O Si O O O O O Si O O Si O Si O O O O O O Si O O O O O O O Si O Si Si Si Si O Si O O O O O Si O O O O Hf O Hf Hf O O O O O O O O O Hf Hf O O O Hf O Hf O O O O Hf O Hf O O O Hf O Hf Hf O O O O Hf Hf Hf O Hf Hf O Hf O O O Hf Hf Hf O O O Hf O Hf O O O O O O O O Hf O O O O Sn O O O O Ce Ce Sn O Sn Ce O O O O O O Sn O O Ce O O", "tags": "101001111001011111000011000010001111110101010010000100011110101101010100221221221222211121211122222122112111212212211112111122121221112121111222111111111111111111111111", "positions_angstrom": [[1.222, 7.886, 10.29], [8.64, 5.703, 7.321], [2.325, 9.807, 8.863], [5.654, 4.928, 6.511], [6.681, 10.021, 8.62], [6.05, 0.971, 8.86], [2.297, 3.822, 11.152], [0.266, 8.033, 11.676], [1.616, 4.783, 9.055], [6.353, 4.644, 7.957], [8.553, 8.902, 7.202], [1.976, 4.11, 12.68], [1.719, 0.686, 8.302], [8.38, 1.565, 11.917], [9.206, 4.348, 12.142], [7.651, 7.836, 11.047], [4.647, 0.92, 9.636], [9.112, 8.42, 11.536], [2.967, 1.622, 5.733], [2.766, 3.223, 5.422], [8.082, 9.222, 8.7], [2.188, 3.916, 7.79], [7.779, 7.808, 9.434], [9.806, 7.79, 15.763], [8.873, 7.211, 5.174], [7.969, 4.474, 8.168], [9.904, 9.843, 5.162], [2.728, 4.519, 6.375], [6.718, 10.219, 18.441], [0.227, 0.651, 5.703], [0.451, 7.987, 6.543], [4.494, 1.259, 5.239], [6.783, 3.775, 11.534], [9.146, 10.156, 9.524], [8.436, 4.627, 9.672], [2.522, 8.286, 9.282], [1.106, 1.326, 9.655], [3.915, 10.247, 11.733], [8.563, 2.838, 5.78], [4.053, 3.131, 14.46], [8.208, 5.837, 5.75], [7.042, 1.9, 9.734], [2.876, 1.287, 7.327], [7.203, 6.474, 18.195], [8.455, 3.114, 7.394], [5.592, 3.574, 5.646], [2.89, 5.014, 10.129], [9.53, 8.482, 5.989], [0.432, 0.506, 7.318], [6.58, 5.996, 5.703], [1.726, 0.815, 5.04], [0.242, 6.758, 12.639], [4.114, 5.325, 6.637], [0.811, 6.047, 8.329], [7.326, 1.817, 5.364], [4.258, 8.518, 14.353], [4.22, 7.989, 12.811], [4.284, 1.228, 11.179], [4.615, 8.768, 11.467], [1.43, 6.865, 7.077], [7.003, 2.175, 11.343], [1.761, 5.754, 5.926], [7.984, 4.793, 11.205], [0.897, 3.822, 10.186], [8.563, 4.352, 5.094], [6.277, 8.682, 11.379], [5.712, 1.647, 7.478], [3.904, 8.132, 10.14], [5.797, 2.002, 5.907], [10.373, 9.081, 14.995], [2.737, 7.598, 7.708], [9.898, 2.016, 5.399], [8.213, 3.072, 22.146], [9.687, 10.072, 23.531], [8.745, 4.303, 16.759], [9.688, 3.072, 23.531], [1.849, 8.321, 22.428], [3.652, 3.208, 18.376], [0.483, 4.82, 23.898], [2.962, 6.571, 22.143], [8.416, 7.186, 15.06], [5.684, 6.573, 21.949], [8.542, 1.323, 23.959], [3.29, 4.822, 23.957], [8.211, 6.575, 22.147], [7.004, 4.952, 14.714], [3.546, 5.115, 17.706], [3.063, 8.315, 18.589], [0.482, 8.322, 23.901], [6.923, 8.321, 20.241], [5.682, 10.072, 21.95], [5.342, 10.162, 19.899], [6.973, 4.926, 20.311], [0.59, 6.59, 19.814], [0.436, 3.071, 21.943], [5.731, 1.321, 23.906], [2.965, 3.072, 22.142], [8.542, 8.324, 23.96], [4.436, 3.07, 23.533], [4.53, 6.964, 18.029], [7.1, 1.323, 22.435], [3.289, 1.322, 23.956], [1.515, 4.781, 20.363], [6.746, 1.374, 20.287], [7.101, 4.823, 22.433], [1.217, 1.315, 20.195], [5.65, 6.648, 19.765], [0.371, 9.919, 19.769], [0.433, 10.07, 21.944], [1.982, 6.554, 18.291], [0.434, 6.572, 21.944], [8.543, 4.824, 23.958], [8.101, 8.58, 18.49], [7.098, 8.323, 22.436], [1.852, 4.82, 22.428], [0.876, 2.908, 17.87], [0.427, 3.147, 19.774], [1.994, 2.981, 14.341], [8.989, 2.876, 19.371], [4.433, 10.071, 23.534], [1.732, 8.32, 20.29], [0.163, 3.8, 14.815], [5.24, 9.803, 14.602], [6.505, 6.539, 15.98], [1.85, 1.322, 22.427], [9.687, 6.572, 23.53], [6.545, 3.172, 18.314], [5.731, 4.821, 23.903], [2.274, 4.452, 16.25], [4.434, 6.57, 23.533], [5.686, 3.071, 21.949], [7.801, 1.463, 18.419], [1.939, 1.203, 15.599], [4.443, 5.017, 19.751], [3.289, 8.322, 23.955], [4.343, 8.364, 20.142], [0.482, 1.323, 23.898], [4.176, 1.256, 19.842], [9.201, 10.492, 18.818], [4.285, 9.798, 17.879], [5.172, 3.071, 19.82], [2.961, 10.072, 22.143], [8.211, 10.073, 22.146], [5.73, 8.322, 23.908], [7.546, 6.31, 11.611], [5.852, 10.244, 16.436], [6.898, 8.515, 16.721], [7.304, 1.241, 16.443], [5.247, 4.926, 16.626], [5.647, 1.584, 12.006], [10.18, 0.733, 11.088], [9.453, 5.447, 13.876], [1.334, 10.18, 14.235], [0.205, 6.389, 15.686], [8.054, 4.625, 18.609], [5.836, 3.187, 15.386], [9.61, 8.083, 17.317], [3.223, 2.449, 11.186], [4.89, 7.284, 15.19], [10.018, 5.215, 18.822], [9.709, 8.118, 19.849], [1.128, 1.402, 13.187], [0.278, 4.533, 16.717], [4.706, 1.464, 16.534], [0.783, 9.47, 12.292], [2.822, 1.304, 17.622], [2.754, 8.924, 14.82], [1.66, 9.844, 18.234]]}, "structure_after_r2SCAN": {"cell_angstrom": [10.5, 10.5, 29.0], "elements": "O O O Si O Si Si Si Si O O O Si O O Si O O Si O Si O O Si O Si O Si O Si O O O O O Si O O Si O Si O O O O O O Si O O O O O O O Si O Si Si Si Si O Si O O O O O Si O O O O Hf O Hf Hf O O O O O O O O O Hf Hf O O O Hf O Hf O O O O Hf O Hf O O O Hf O Hf Hf O O O O Hf Hf Hf O Hf Hf O Hf O O O Hf Hf Hf O O O Hf O Hf O O O O O O O O Hf O O O O Sn O O O O Ce Ce Sn O Sn Ce O O O O O O Sn O O Ce O O", "tags": "101001111001011111000011000010001111110101010010000100011110101101010100221221221222211121211122222122112111212212211112111122121221112121111222111111111111111111111111", "positions_angstrom": [[1.244, 7.887, 10.286], [8.64, 5.703, 7.321], [2.306, 9.81, 8.873], [5.654, 4.928, 6.511], [6.681, 10.021, 8.62], [6.057, 0.972, 8.854], [2.332, 3.834, 11.107], [0.292, 8.03, 11.662], [1.629, 4.793, 9.043], [6.353, 4.644, 7.957], [8.553, 8.902, 7.202], [2.033, 4.142, 12.637], [1.719, 0.686, 8.302], [8.381, 1.55, 11.943], [9.238, 4.383, 12.122], [7.666, 7.836, 11.036], [4.657, 0.89, 9.634], [9.136, 8.394, 11.529], [2.967, 1.622, 5.733], [2.766, 3.223, 5.422], [8.082, 9.222, 8.7], [2.188, 3.916, 7.79], [7.791, 7.804, 9.426], [9.975, 7.812, 15.726], [8.873, 7.211, 5.174], [7.969, 4.474, 8.168], [9.904, 9.843, 5.162], [2.728, 4.519, 6.375], [6.863, 10.329, 18.333], [0.227, 0.651, 5.703], [0.451, 7.987, 6.543], [4.494, 1.259, 5.239], [6.814, 3.762, 11.579], [9.146, 10.148, 9.534], [8.423, 4.606, 9.678], [2.537, 8.287, 9.269], [1.114, 1.349, 9.648], [3.916, 10.244, 11.741], [8.563, 2.838, 5.78], [4.16, 3.186, 14.408], [8.208, 5.837, 5.75], [7.044, 1.901, 9.743], [2.876, 1.287, 7.327], [7.332, 6.566, 18.107], [8.455, 3.114, 7.394], [5.592, 3.574, 5.646], [2.917, 5.026, 10.094], [9.53, 8.482, 5.989], [0.432, 0.506, 7.318], [6.58, 5.996, 5.703], [1.726, 0.815, 5.04], [0.284, 6.773, 12.643], [4.114, 5.325, 6.637], [0.811, 6.047, 8.329], [7.326, 1.817, 5.364], [4.373, 8.555, 14.3], [4.281, 7.978, 12.78], [4.289, 1.22, 11.165], [4.644, 8.778, 11.438], [1.43, 6.865, 7.077], [7.014, 2.163, 11.348], [1.761, 5.754, 5.926], [7.988, 4.8, 11.21], [0.915, 3.832, 10.177], [8.563, 4.352, 5.094], [6.309, 8.713, 11.363], [5.712, 1.647, 7.478], [3.931, 8.152, 10.115], [5.797, 2.002, 5.907], [10.518, 9.164, 15.046], [2.737, 7.598, 7.708], [9.898, 2.016, 5.399], [8.334, 3.208, 22.042], [9.808, 10.207, 23.426], [8.924, 4.404, 16.675], [9.81, 3.207, 23.426], [1.97, 8.457, 22.323], [3.845, 3.32, 18.249], [0.604, 4.955, 23.794], [3.084, 6.707, 22.038], [8.584, 7.24, 15.016], [5.805, 6.709, 21.844], [8.663, 1.459, 23.855], [3.411, 4.957, 23.852], [8.332, 6.71, 22.042], [7.161, 5.044, 14.659], [3.697, 5.228, 17.616], [3.204, 8.43, 18.493], [0.603, 8.458, 23.797], [7.055, 8.447, 20.13], [5.804, 10.208, 21.845], [5.485, 10.271, 19.792], [7.105, 5.027, 20.206], [0.711, 6.726, 19.703], [0.557, 3.207, 21.838], [5.852, 1.457, 23.801], [3.086, 3.208, 22.038], [8.663, 8.46, 23.855], [4.558, 3.206, 23.428], [4.678, 7.085, 17.938], [7.221, 1.459, 22.33], [3.41, 1.458, 23.852], [1.66, 4.921, 20.259], [6.886, 1.496, 20.17], [7.222, 4.958, 22.328], [1.352, 1.449, 20.104], [5.781, 6.762, 19.668], [0.517, 10.06, 19.674], [0.554, 10.206, 21.839], [2.12, 6.672, 18.2], [0.555, 6.708, 21.84], [8.664, 4.96, 23.854], [8.268, 8.7, 18.415], [7.219, 8.459, 22.332], [1.973, 4.956, 22.323], [1.058, 3.012, 17.808], [0.549, 3.29, 19.698], [2.119, 3.016, 14.267], [9.127, 2.961, 19.262], [4.554, 10.207, 23.429], [1.862, 8.452, 20.186], [0.292, 3.782, 14.795], [5.359, 9.843, 14.512], [6.663, 6.643, 15.926], [1.972, 1.458, 22.322], [9.808, 6.708, 23.426], [6.695, 3.27, 18.184], [5.852, 4.957, 23.799], [2.441, 4.53, 16.161], [4.555, 6.706, 23.429], [5.807, 3.207, 21.844], [7.953, 1.56, 18.294], [2.078, 1.238, 15.526], [4.584, 5.129, 19.652], [3.41, 8.457, 23.85], [4.474, 8.479, 20.053], [0.603, 1.458, 23.794], [4.323, 1.366, 19.732], [9.361, 10.588, 18.667], [4.439, 9.893, 17.781], [5.33, 3.178, 19.708], [3.082, 10.208, 22.039], [8.332, 10.208, 22.042], [5.851, 8.457, 23.804], [7.525, 6.313, 11.594], [6.007, 10.328, 16.32], [7.072, 8.624, 16.623], [7.459, 1.322, 16.323], [5.406, 5.03, 16.565], [5.648, 1.581, 11.994], [10.194, 0.734, 11.075], [9.528, 5.433, 13.874], [1.457, 10.206, 14.181], [0.385, 6.428, 15.609], [8.186, 4.722, 18.505], [5.967, 3.277, 15.335], [9.762, 8.021, 17.298], [3.24, 2.451, 11.158], [5.028, 7.342, 15.142], [10.121, 5.299, 18.817], [9.841, 8.272, 19.798], [1.249, 1.407, 13.132], [0.451, 4.603, 16.637], [4.862, 1.532, 16.434], [0.796, 9.47, 12.296], [2.977, 1.413, 17.526], [2.877, 8.971, 14.784], [1.814, 9.976, 18.155]]}, "run_times": ["melt and quench of 2 cells with the learned potential PET-MAD, 64 runs (168 atoms): 2,200 to 5,643 s each on 4 vCPUs (AMD EPYC, Intel Xeon).", "r²SCAN relaxation, 127 runs (168 atoms): 482 to 7,716 s each on 16 vCPUs (AMD EPYC, Intel Xeon).", "HSE06 single point, 4 runs (168 atoms): 494 to 1,278 s each on 16 vCPUs (AMD EPYC, Intel Xeon)."]}